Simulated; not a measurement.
{"formula": "Ba2CuSb3", "space_group": "Fmmm", "property": "electric field gradients and quadrupole couplings", "method": {"name": "r²SCAN+rVV10", "program": "dft", "known_error": "In our tests on 74 crystals, 83 quadrupole couplings of various elements lay typically 10% from the measured ones, and within 25% four times in five, though small ones can be far off."}, "notes": ["The gradients are for atoms at rest. Vzz is the tensor's principal value of largest size. A coupling is the size of eQVzz/h, for the isotope's tabulated quadrupole moment Q (Stone, IAEA, INDC(NDS)-0833, 2021). A site's number counts its element's sites in the structure's order.", "Spin–orbit coupling is left out, which can move the gradients at and beside Sb. In our tests it moved some heavy elements' by next to nothing, and Bi's in Bi₂Se₃ by over half."], "caution": "Some of these results are doubtful; see the notes after them.", "values": {"sites": {"Ba1": {"Vzz_1e21_V_per_m2": 2.22, "asymmetry": 0.26, "isotope": "137Ba", "quadrupole_coupling_size_MHz": 12.7, "highest_NQR_line_MHz": 6.42}, "Ba2": {"Vzz_1e21_V_per_m2": -4.78, "asymmetry": 0.88, "isotope": "137Ba", "quadrupole_coupling_size_MHz": 27.3, "highest_NQR_line_MHz": 15.3}, "Cu": {"Vzz_1e21_V_per_m2": -2.85, "asymmetry": 0.57, "Vzz_axis": "along c (towards a neighbouring Sb)", "isotope": "63Cu", "quadrupole_coupling_size_MHz": 15.2, "highest_NQR_line_MHz": 7.98}, "Sb1": {"Vzz_1e21_V_per_m2": 46.0, "asymmetry": 0.29, "isotope": "121Sb", "quadrupole_coupling_size_MHz": 604, "highest_NQR_line_MHz": 178}, "Sb2": {"Vzz_1e21_V_per_m2": -31.6, "asymmetry": 0.87, "isotope": "121Sb", "quadrupole_coupling_size_MHz": 414, "highest_NQR_line_MHz": 112}}}, "structure": {"cell": {"a": 9.7, "b": 10.147, "c": 15.935}, "sites": [["Ba", "8f", 0.25, 0.25, 0.25], ["Ba", "8g", 0.2322, 0, 0], ["Cu", "8i", 0, 0, 0.3267], ["Sb", "8i", 0, 0, 0.1698], ["Sb", "16m", 0, 0.2098, 0.41]], "relaxed_in": "r²SCAN+rVV10", "starting_structure": "a calculated one from the Alexandria database"}, "ground_state": {"method": "r²SCAN+rVV10", "program": "dft", "energy_above_hull_meV_per_atom": 60, "magnetic_order": "none"}, "notes_on_the_results": {"notes": ["By Löwdin's projections, Cu's d orbitals hold 9.77 electrons, and dxy + dx²−y² − (dxz + dyz)/2 − dz² is +0.05, with z along the axis of Vzz. These counts move charge from anions to cations, so they compare only between sites with like neighbours, and to about 0.03 electron. A positive imbalance makes Vzz more positive, but uneven p orbitals, which aren't counted, often outweigh it.", "At Ba1, Ba2, Sb1 and Sb2, a coarser mesh of k-points may change the gradient by up to a quarter, or by 0.04 × 10²¹ V/m² where it is small.", "Where the asymmetry is near 1, Vzz's sign and axis say little."]}, "run_times": {"this_property": ["r²SCAN+rVV10 single point with electric field gradients, 2 runs (12 atoms): 11 s (245 k-points) and 23 s (512 k-points) on 16 vCPUs (AMD EPYC).", "r²SCAN+rVV10 single point (12 atoms, 245 k-points): 18 s on 16 vCPUs (AMD EPYC).", "Together these used 14 vCPU-minutes."]}}